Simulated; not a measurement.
{"formula": "MnS", "space_group": "F-43m", "property": "lattice thermal conductivity", "of": {"temperature_K": 600}, "method": {"name": "the phonons' Boltzmann equation with three-phonon, four-phonon and isotope scattering but none by spins, and wave-like tunnelling between branches, on forces from r²SCAN", "program": "The DFT code, phono3py 4.13 and FourPhonon 1.3, with our own scripts for the force constants", "known_error": "In our tests near 300 K, some in PBEsol, crystals that were too anharmonic for this method or had imaginary modes came out at 0.3 to 4 times the measured value."}, "notes": ["Wavevectors q are in the reciprocal axes of the conventional cell.", "The remaining notes are on the crystal's structure and ground state.", "r²SCAN can choose the wrong magnetic order, or give one to a crystal that really has none."], "caution": "Some of these results are doubtful; see the notes after them.", "structure": {"cell": {"a": 5.541}, "sites": [["Mn", "4a", 0, 0, 0], ["S", "4c", 0.25, 0.25, 0.25]], "relaxed_in": "r²SCAN", "starting_structure": "a measured one from the Crystallography Open Database"}, "values": {"conductivity_W_per_m_K": null}, "ground_state": {"method": "r²SCAN", "program": "dft", "energy_above_hull_meV_per_atom": 0, "magnetic_order": "antiferromagnetic"}, "notes_on_the_results": {"notes": ["The conductivity isn't settled, since in displacements as large as thermal motion's at 600 K the cubic forces are 33.3% of the harmonic ones, and we trust force constants of the lattice at rest only up to 30%. Its phonons' widths are on average 4.8% of their frequencies. The fitted force constants give no imaginary phonon.", "The solution itself came to 7.73 W/(m K), as a mean over directions. That and the figures below may be far off, and count as no values. In our tests, crystals that were too anharmonic mostly came out at 0.4 to 0.9 times their measured conductivities, but CuI at 4 times. The force constants were fitted to the forces in 54 randomly displaced supercells, with Born charges found by perturbation theory with PBEsol+U, on the crystal as relaxed in that, with a U of 3.9 eV on Mn.", "The forces are those of the antiferromagnetic state that was calculated, at 0 K. Its spins then have less symmetry than the crystal, so the fit averages the force constants over their domains, and misses the harmonic forces by 5.7%. Heat that the spins carry is left out, and so is their scattering of phonons. That scattering would lower the lattice's part, above all where the spins are disordered. In our test at 300 K, MnF₂, MnO and MnTe, and NiO and Fe₂O₃ with a U, came out at 0.7 to 1.4 times their measured conductivities, but Cr₂O₃ at 3.4 times.", "The heat capacity is 1.90 MJ/(m³ K). In displacements as large as classical thermal motion's, the cubic forces are 33% of the harmonic ones. The strongest bonds set that figure, which says little of a loosely held atom. Over all the modes, most of which carry little heat, the phonons' widths are on average 4.8% of their frequencies, and would be 3.0% without four-phonon scattering. Four-phonon collisions make 48% of the scattering of those that carry the heat.", "Half of the heat is carried by phonons below 48 cm⁻¹, and nine tenths below 87, in a spectrum that reaches 345 and whose widest gap runs from 214 to 276. Half is carried by free paths of over 81 nm, in modes that hold 0.80% of the heat capacity. Half is carried by phonons that are faster than 2.5 km/s, and half by those that live longer than 28 ps. These medians follow whichever modes still carry the heat, so more scattering can raise them.", "By frequency, 37% of the heat is carried below 40 cm⁻¹, and from there, in steps of 20 cm⁻¹, the shares are 30, 20, 7 and 2%, with 5% above 120. By branch, counted from the lowest at each wavevector, they are 26, 30, 44, 0, 0 and 1%.", "These are the 8 modes with the largest shares of the heat on this mesh of 9,261 wavevectors, each with its number of equivalent wavevectors, its frequency, speed and lifetime, and their joint share: branch 3 at q = (1/21, 1/21, 1/21), ×8, 28 cm⁻¹, 5.5 km/s, 130 ps, 8.1%; branch 3 at q = (1/7, 1/21, 1/21), ×24, 48 cm⁻¹, 5.0 km/s, 55 ps, 6.0%; branch 3 at q = (2/21, 2/21, 0), ×12, 41 cm⁻¹, 4.9 km/s, 84 ps, 4.8%; branch 3 at q = (2/21, 0, 0), ×6, 28 cm⁻¹, 4.8 km/s, 140 ps, 4.6%; branch 3 at q = (1/7, 1/7, 1/21), ×24, 64 cm⁻¹, 4.9 km/s, 26 ps, 2.4%; branch 3 at q = (4/21, 2/21, 0), ×24, 63 cm⁻¹, 4.7 km/s, 27 ps, 2.2%; branch 2 at q = (1/7, 1/7, 1/21), ×24, 33 cm⁻¹, 3.1 km/s, 54 ps, 2.0%; branch 1 at q = (1/7, 1/21, 1/21), ×24, 22 cm⁻¹, 2.4 km/s, 78 ps, 1.8%. The modes nearest Γ also stand for the longer waves that the mesh misses, so their shares, and those of the lowest frequencies, depend on the mesh. The four-phonon rates are sampled at random, so the lifetime and share of a mode that is scattered mostly that way can be far off.", "It would be 123% higher without four-phonon scattering, the same with one isotope of each element, and 1% higher by relaxation times. The rise without four-phonon scattering is more than those collisions' share suggests, partly since it rests on modes with little other scattering, which are sampled coarsely. Tunnelling between modes gives 2% of it, or 0.17 W/(m K), which is left out of the shares of the heat above. Our own correction for the longest sound waves, which phono3py's mesh samples poorly, gives 10% of the conductivity. In grains of 100 nm, whose walls scatter every phonon, it is 4.16 W/(m K), or 54% as much. That includes 0.16 W/(m K) of tunnelling, which was calculated again with the walls' scattering added to the modes' widths. Of the heat in those grains, tunnelling aside, half is carried below 62 cm⁻¹ and nine tenths below 118, and the lowest three branches carry 98%.", "By the fitted force constants, the lowest optical mode at Γ is 285 cm⁻¹, with 63% of its kinetic energy on S and 37% on Mn; and the lowest mode of the waves that double the cell, at L, is 62 cm⁻¹, moving the atoms mostly across the wavevector, with 68% of its kinetic energy on Mn and 32% on S. A mode can be low because its atoms are heavy, so these shares needn't show which atom is held most loosely.", "At 600 K its phonons are strongly damped. Heat then also shifts their frequencies, which is left out, and can change the value by a third or more.", "A separate calculation of its harmonic spectrum, by frozen waves, found no imaginary mode at its own wavevectors.", "The remaining notes are on the crystal's structure and ground state.", "In its magnetic order, a distortion strains the crystal by up to 0.5%, which is averaged out in the structure that is given.", "Without a U, the gap in r²SCAN of a compound with moments on an open d shell can be several times too narrow."]}, "run_times": {"this_property": ["Drawing of randomly displaced supercells: 1 s on 4 vCPUs (Intel Xeon).", "r²SCAN single point, 58 runs (spin-polarised): from 9 s (40 atoms, 6 k-points) to 41 s (40 atoms, 24 k-points) on 16 vCPUs (AMD EPYC), summing to 18 min.", "PBEsol+U single point, 2 runs (8 atoms, spin-polarised): 13 s (75 k-points) and 20 s (245 k-points) on 4 vCPUs (AMD EPYC).", "PBEsol+U relaxation (8 atoms, 75 k-points, spin-polarised, 5 steps): 18 s on 4 vCPUs (AMD EPYC).", "PBEsol+U single point with band energies, 2 runs (8 atoms, 245 k-points, spin-polarised): 18 s (bands at 3 k-points) and 30 s (bands at 38 k-points) on 4 vCPUs (AMD EPYC).", "PBEsol+U DFPT permittivity and Born charges with their ground state (8 atoms, 75 k-points, 144-point k-mesh for the field's response in a reduced basis, 960-point k-mesh for the sum of the electric susceptibility, spin-polarised): 8.3 min on 4 vCPUs (AMD EPYC).", "phono3py and FourPhonon, phonon Boltzmann transport with three-phonon scattering and randomly sampled four-phonon processes, after a fit of force constants to given forces (2 atoms, 9,261 three-phonon q-points): 86 s on 16 vCPUs (AMD EPYC).", "Together these used 5.7 vCPU-hours."]}}